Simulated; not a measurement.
{"formula": "Na3PaNp2Se6", "space_group": "C2/m", "property": "Mössbauer parameters", "of": {"nucleus": "237Np"}, "method": {"name": "r²SCAN+rVV10", "program": "dft", "known_error": "In our tests its isomer shifts missed 6 measured ones by 6 mm/s on average, of a range of 92."}, "notes": ["The parameters are for atoms at rest. They are calculated with harder PAW data than usual. Velocities are for the γ ray of 59.54 keV. The coupling is eQVzz, for the ground level's tabulated quadrupole moment Q of +3886 mb (Stone, IAEA, INDC(NDS)-0833, 2021).", "The isomer shift is against NpAl₂, from the density at the nucleus by a straight line that is fitted to the measured shifts of 6 sites. So few sites, of which only one is in a metal, make the known error itself unsure. The one of Np(VI) was missed by 16 mm/s when it was left out of the fit. We haven't compared this nucleus's calculated couplings with measured ones.", "Spin–orbit coupling is left out, which can move the gradients at and beside Pa and Np. In our tests it moved some heavy elements' by next to nothing, and Bi's in Bi₂Se₃ by over half.", "The gradients are those of the magnetic state, whose order, uneven filling of the orbitals or slight distortion can give a site a gradient or an asymmetry that the structure's symmetry forbids.", "The remaining notes are on the crystal's structure and ground state.", "Few compounds of Pa have been made, so a missing competing phase is likelier than usual.", "A partly filled 5f shell has several states in r²SCAN, and a calculation can end in one that is up to 0.1 eV per atom above the lowest, with another gap and another ranking of the magnetic orders.", "The ground state's moments on protactinium and neptunium are the spins alone, without the orbital moments that spin–orbit coupling brings. The real moments on protactinium and neptunium, and their order, may be quite different, or they may vanish.", "r²SCAN puts the filled 5f levels of protactinium and neptunium too high and the empty ones too low, which can close a gap, and then makes its magnetic order unreliable.", "r²SCAN+rVV10 can give a metal moments that are too large, or that the real one lacks, and can choose the wrong order."], "values": {"sites": {"Np": {"isomer_shift_mm_per_s": 22, "quadrupole_coupling_mm_per_s": null}}}, "structure": {"cell": {"a": 7.245, "b": 12.57, "c": 7.326, "beta": 109.19}, "sites": [["Na", "2a", 0, 0, 0], ["Na", "4g", 0, 0.3318, 0], ["Pa", "2d", 0, 0.5, 0.5], ["Np", "4h", 0, 0.1652, 0.5], ["Se", "4i", 0.2542, 0, 0.7418], ["Se", "8j", 0.2439, 0.335, 0.7407]], "relaxed_in": "r²SCAN+rVV10", "starting_structure": "a calculated one from the Alexandria database"}, "ground_state": {"method": "r²SCAN+rVV10", "program": "dft", "energy_above_hull_meV_per_atom": 17, "magnetic_order": "ferromagnetic"}, "notes_on_the_results": {"notes": ["At Np the calculation gives a quadrupole coupling eQVzz of +14.61 mm/s, from Vzz = +7.46 at 55° to its shortest bond (to Se) and η = 0.09, with Vzz in 10²¹ V/m².", "No quadrupole coupling is given as a value, since the f shell may be partly filled, and this calculation can't be relied on for which of its orbitals are filled.", "No hyperfine field is given, since at Np it usually comes mostly from the 5f electrons' orbital moment, which needs spin–orbit coupling."]}, "run_times": {"this_property": ["r²SCAN+rVV10 single point with electric field gradients, 2 runs (12 atoms, spin-polarised, 800 eV cutoff): 11 min (288 k-points) and 33 min (600 k-points) on 16 vCPUs (Intel Xeon)."]}}